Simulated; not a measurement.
{"formula": "K3Co2H9", "space_group": "P6_3/mmc", "property": "Bader charges", "method": {"name": "r²SCAN, with Bader's analysis of the density", "program": "our DFT code", "known_error": "In our tests on over 100 crystals, our DFT code's and VASP's mean charges of an element differed by 0.01 e in the median, and by about 0.3 e at most, in perchlorates, where our DFT code's match a calculation with all the electrons."}, "notes": ["Sites are numbered by element in the order of the structure's list, and are given only where an element's atoms differ by 0.05 e or more.", "A Bader charge is not an oxidation state: in a salt it's usually smaller, and in an alloy it also counts how the atoms share the space.", "Our own script averages the atoms' charges, and gives any maximum of the density on a bond between two like atoms of a non-metal or metalloid to those atoms.", "The remaining notes are on the crystal's structure and ground state.", "The gap in r²SCAN is typically 20 to 30% too narrow, by our tests."], "values": {"mean_charges_e": {"K": 0.82, "Co": 0.48, "H": -0.38}, "charges_of_unlike_sites_e": {"H1": -0.42, "H2": -0.36}, "mean_basin_volumes_Å3": {"K": 21.3, "Co": 11.8, "H": 10.2}}, "structure": {"cell": {"a": 5.561, "c": 13.65}, "sites": [["K", "2b", 0, 0, 0.25], ["K", "4f", "1/3", "2/3", 0.0829], ["Co", "4f", "1/3", "2/3", 0.669], ["H", "6h", 0.5354, 0.0708, 0.25], ["H", "12k", 0.2116, 0.4232, 0.6009]], "relaxed_in": "r²SCAN", "starting_structure": "a calculated one from the Alexandria database"}, "ground_state": {"method": "r²SCAN", "program": "our DFT code", "energy_above_hull_meV_per_atom": 0, "magnetic_order": "none"}, "run_times": {"this_property": ["Our DFT code, r²SCAN single point with Bader charges (28 atoms, 147 k-points): 27 s on 4 vCPUs (Intel Xeon)."]}}